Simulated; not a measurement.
{"formula": "CaMg2In9", "space_group": "P4/mmm", "property": "orbital make-up of the electronic states", "method": {"name": "r²SCAN, with Löwdin's projections of the states", "program": "our DFT code", "known_error": "In our tests on 61 crystals, our DFT code and VASP agreed within 0.05 eV on a centre and 1 point on a share nine times in ten, but another choice of orbitals often changes a share by 10 to 60% of itself, and typically moves a centre by 0.1 eV, or by 0.3 for an early metal's d and 0.7 for a metal's p."}, "notes": ["Our DFT code projects the states on free atoms' orbitals, made orthogonal by Löwdin's method, and our own script averages over energy, so counts and shares are approximate.", "A shell's centre is the mean energy of the middle 80% of its filled states, over all its element's atoms, and its marks are the means around their 10% and 90% points. Its count includes its share of the bonds, so a formally empty shell has one too.", "Energies are from the Fermi level, and states are counted down to −17 eV. A shell may have gaps between its marks, so its centre is a mean and needn't be a level. Weight in a distant band can pull a mark far out, and the centre too.", "Densities of states are of both spins, and are converged to about 5%, except beside narrow peaks and in dips. Those at the Fermi level are averaged over about 0.1 eV, so beside a steep edge they take in its tail.", "The rest of the states lies in shells that aren't named, such as most elements' outer s, or in no orbital, as between the atoms. Most metals' empty p shells aren't projected on, so their neighbours' counts and shares take in part of that weight.", "The empty d shell of Ca is projected on for the shares, and not for the counts.", "The d shell of Ca is wide enough to take in part of the neighbours' states, so its weight at the Fermi level can be too high.", "These states are calculated without spin–orbit coupling, which would split In 5p."], "structure": {"cell": {"a": 4.637, "c": 13.832}, "sites": [["Ca", "1a", 0, 0, 0], ["Mg", "2g", 0, 0, 0.3335], ["In", "1c", 0.5, 0.5, 0], ["In", "2e", 0, 0.5, 0.5], ["In", "2h", 0.5, 0.5, 0.3355], ["In", "4i", 0, 0.5, 0.174]], "relaxed_in": "r²SCAN", "starting_structure": "a calculated one from the Alexandria database"}, "values": {"filled_shells": {"In 5s": {"electrons_per_atom": 1.3, "centre_eV": -5.02, "lower_mark_eV": -8.5, "upper_mark_eV": -1.2}, "In 5p": {"electrons_per_atom": 2.1, "centre_eV": -3.24, "lower_mark_eV": -7.4, "upper_mark_eV": -0.6}}, "states_at_the_fermi_level_per_eV_per_atom": 0.42, "mean_states_per_eV_per_atom_in_ranges_from_the_fermi_level": {"−1.5 to 0 eV": 0.4, "−0.3 to 0 eV": 0.37, "0 to 0.3 eV": 0.45, "0 to 1.5 eV": 0.45}, "shares_at_the_fermi_level_percent": {"In 5p": 60, "In 5s": 21, "Ca 3d": 8, "the rest": 11}, "states_at_the_fermi_level_per_eV_per_atom_of_its_element": {"Ca 3d": 0.4, "In 5s": 0.12, "In 5p": 0.34}}, "ground_state": {"method": "r²SCAN", "program": "our DFT code", "energy_above_hull_meV_per_atom": 26, "magnetic_order": "none"}, "notes_on_the_results": {"notes": ["Within 1.5 eV of the Fermi level the density of states, per eV and atom and averaged over about 0.1 eV, is highest (0.49) at +1.15 eV. Within 1.5 eV of the Fermi level it is lowest (0.34) at −0.30 eV."]}, "run_times": {"this_property": ["Our DFT code, r²SCAN single point with density of states, 2 runs (12 atoms, 192 k-points, 980-point k-mesh for the density of states): 20 to 22 s each on 16 vCPUs (AMD EPYC).", "Of these, the runs added for the analysis of the shells (methods run: r²SCAN) used 5.3 vCPU-minutes.", "Of these, the runs added for the analysis of the Fermi level (methods run: r²SCAN) used 5.9 vCPU-minutes.", "A calculation may also rest on runs that weren't added for it."]}}